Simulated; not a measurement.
{"formula": "C11H16Cl3N5Pd", "space_group": "P-1", "property": "point defect", "of": {"defect": "S on Cl's site", "site": ["Cl", "2i", 0.0538, 0.889, 0.7851]}, "method": {"name": "HSE06 supercell at one k-point, with the atoms held where r²SCAN+rVV10 left them after a search in PBEsol, and corrected for its size", "program": "VASP 6.6.1, with our DFT code for the band gap and the permittivities, and pydefect 0.10.1 for the correction"}, "notes": ["Only the nearest neighbours are listed, so longer bonds may be left out.", "In such a compound of Pd, HSE06's gap may be too wide as well as too narrow, and the levels' depths err with it.", "The remaining notes are on the crystal's structure and ground state.", "In a crystal of molecules, the gap in r²SCAN+rVV10 was typically 35 to 45% narrower than by G₀W₀ in our tests."], "caution": "Some of these results are doubtful; see the notes after them.", "structure": {"cell": {"a": 8.2, "b": 8.446, "c": 11.504, "alpha": 79.25, "beta": 67.91, "gamma": 82.27}, "sites": [["Pd", "2i", 0.1022, 0.3167, 0.4334], ["C", "2i", 0.0083, 0.2031, 0.9653], ["C", "2i", 0.0507, 0.2225, 0.0675], ["C", "2i", 0.0933, 0.2885, 0.8464], ["C", "2i", 0.1764, 0.3273, 0.0528], ["C", "2i", 0.2137, 0.5765, 0.6358], ["C", "2i", 0.2132, 0.4005, 0.8312], ["C", "2i", 0.2547, 0.4183, 0.9352], ["C", "2i", 0.2668, 0.7812, 0.444], ["C", "2i", 0.3538, 0.8976, 0.1489], ["C", "2i", 0.378, 0.9776, 0.2492], ["C", "2i", 0.461, 0.9243, 0.8058], ["N", "2i", 0.0506, 0.5617, 0.6541], ["N", "2i", 0.1038, 0.803, 0.4496], ["N", "2i", 0.2973, 0.4944, 0.7135], ["N", "2i", 0.3174, 0.6767, 0.5346], ["N", "2i", 0.4004, 0.8562, 0.3515], ["H", "2i", -0.0138, 0.4863, 0.733], ["H", "2i", 0.088, 0.8803, 0.0228], ["H", "2i", 0.0835, 0.8863, 0.3799], ["H", "2i", 0.0711, 0.2626, 0.765], ["H", "2i", 0.2119, 0.3395, 0.1323], ["H", "2i", 0.2454, 0.8181, 0.1894], ["H", "2i", 0.2618, 0.0589, 0.2904], ["H", "2i", 0.3496, 0.5035, 0.9235], ["H", "2i", 0.3284, 0.9898, 0.0765], ["H", "2i", 0.3421, 1.0026, 0.8446], ["H", "2i", 0.4186, 0.5292, 0.7009], ["H", "2i", 0.4427, 0.6861, 0.5293], ["H", "2i", 0.4471, 0.8668, 0.733], ["H", "2i", 0.4737, 0.8241, 0.1039], ["H", "2i", 0.4732, 0.8301, 0.8817], ["H", "2i", 0.4835, 0.151, 0.6345], ["Cl", "2i", 0.0538, 0.889, 0.7851], ["Cl", "2i", 0.2847, 0.1676, 0.5342], ["Cl", "2i", 0.3294, 0.4635, 0.284]], "relaxed_in": "r²SCAN+rVV10", "starting_structure": "a measured one from the Crystallography Open Database"}, "values": {"host_band_gap_eV": 3.86, "stable_charges": [0, -1], "transition_levels": [{"charges": "0/-1", "above_valence_band_eV": 2.27, "below_conduction_band_eV": 1.59}]}, "ground_state": {"method": "r²SCAN+rVV10", "program": "our DFT code", "energy_above_hull_meV_per_atom": 199, "magnetic_order": "none"}, "notes_on_the_results": {"notes": ["Charges from +1 to −1 were calculated, in a supercell of 144 atoms whose images lie 11.0 Å apart. There, at one mean-value k-point, away from Γ, VASP relaxed eleven defect structures with PBEsol, and then, with r²SCAN+rVV10, the best at each charge that the defect held. A relaxation stops, often at its first step in the second functional, once it is predicted to gain under 4 meV more in the first or 8 meV in the second, and that gain is counted. One that runs out of steps may have up to 50 meV left. The size correction (after Kumagai and Oba) uses a static permittivity of 3.1 to 4.5 by axis. Of three sites it is on the one that is lowest at a charge of −1, by 0.76 and 0.80 eV in PBEsol. Its other charges were started only there, and on another site its levels may differ.", "VASP then ran HSE06 on two of the defect's structures and on the perfect cell, with the atoms held. Those are the states that were stable in r²SCAN or might become so, and the hybrid hasn't tested any other charge. The valence-band top is the perfect cell's highest level, moved by r²SCAN's step from its k-point to the true top, and the gap of 3.9 eV is HSE06's by our DFT code.", "As the Fermi level rises through the gap, the defect's charge goes from 0 to −1. (0/−1) lies 2.27 eV above the valence-band top and 1.59 eV below the conduction-band bottom. No positive state was found to be stable in the gap.", "Counting from the valence-band top, the study from r²SCAN+rVV10's energies, in the same gap, has (0/−1) at 2.22 eV.", "At a charge of −1, it has 1 C at 1.73 Å, where Cl had 1 C at 1.74 Å. At a charge of 0, with one unpaired electron and 49% of the atoms' spin on one S, it has 1 C at 1.70 Å, where Cl had 1 C at 1.74 Å.", "At a charge of −1, HSE06 leaves a force of 1.1 eV/Å, net of any in the perfect cell, on an atom, so that state might gain up to some tenths of an eV by relaxing.", "The remaining notes are on the crystal's structure and ground state.", "Its volume ends 7% smaller than in the measured structure from which it began. The calculation leaves out thermal and zero-point expansion."], "on_the_method": {"known_error": "Only two deep acceptors' levels were checked, which were 0.06 and 0.13 eV deeper than measured."}}, "run_times": {"this_property": ["Our DFT code, r²SCAN single point, 2 runs (72 atoms): 17 s (18 k-points) and 48 s (72 k-points) on 16 vCPUs (Intel Xeon).", "Our DFT code, r²SCAN single point with band energies, 4 runs (72 atoms): from 16 s (36 k-points, bands at 4 k-points) to 73 s (18 k-points, bands at 60 k-points) on 16 vCPUs, summing to 3.2 min.", "Our DFT code, HSE06 single point with band energies (72 atoms, 12 k-points, bands at 3 k-points): 5.2 min on 32 vCPUs (Intel Xeon).", "Our DFT code, r²SCAN DFPT Γ-point phonons, permittivity and Born charges with their ground state (72 atoms, 24 k-points, further k-points of its own for the field's response): 7.3 min on 16 vCPUs (Intel Xeon).", "pydefect, finite-size charge corrections, 12 runs: 2 to 4 s each on 4 vCPUs, summing to 27 s.", "Its runs, timed or not, include those on the perfect crystal, and the semilocal search for the defect's structures."]}}